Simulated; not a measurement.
{"formula": "Zr6N5", "space_group": "C2/m", "property": "optical response and colour of a metal", "method": {"name": "r²SCAN", "program": "dft", "known_error": "In our tests on 21 metals, its reflectance near 633 nm missed the measured one by 4 percentage points in the median, but by 19 to 28 in copper, TiN and AuAl₂, and in an earlier test by 38 in VN."}, "notes": ["The spectrum is that of independent particles, without local fields or spin–orbit coupling. The free electrons' damping isn't calculated, but taken as 0.1 eV. The transitions between bands are smeared by 0.1 eV, and their lifetimes, which would smooth peaks and dips, are left out.", "A reflectance is a flat surface's at normal incidence, and the colour is that of its mirror reflection in daylight. They and ε are means over polarisations. The film is free-standing and has that mean ε, and the sunlight is AM1.5G. The sphere is far smaller than the wavelength, and a value for a range is a mean over photon energy.", "The lowest plasmon is taken as the first energy at which ε₁ rises through zero with an ε₂ under 2, or under 5 if that zero is sharp. The strongest peak of energy loss can lie far higher. Over 8 eV ε₁ often grazes zero, so the plasmon can be many eV wide, and another zero could have counted. Its energy hasn't been tested against measurement."], "values": {"unscreened_plasma_energy_of_free_electrons_eV": 3.81, "least_unscreened_plasma_energy_over_polarisations_eV": 3.33, "polarisation_of_plasmon_and_onset": "in the direction in which the crystal conducts best", "lowest_plasmon_eV": 15.23, "interband_onset_eV": null, "reflectance_percent": {"450 nm": 65, "550 nm": 69, "633 nm": 70, "650 nm": 69}, "permittivity_at_633_nm": {"ε1": -15, "ε2": 24}, "interband_ε2": {"0.5 eV": 68, "0.75 eV": 51, "1 eV": 41, "1.25 eV": 41, "1.5 eV": 37, "2 eV": 23, "3 eV": 6.1, "5 eV": 4.3}, "plasmonic_quality_−ε1/ε2_at_633_nm": 0.6, "colour_CIELAB": {"L*": 87, "a*": -1, "b*": 4, "C*": 4}, "sunlight_absorbed_by_an_opaque_piece_percent": 33, "daylight_through_a_10_nm_film_percent": 23, "width_of_hyperbolic_range_eV": 0.0, "absorption_of_a_small_sphere_in_water_um2_per_um3": {"400 to 700 nm": 21, "700 to 1350 nm": 3.7}, "mean_interband_ε2_from_800_to_2500_nm": 46}, "structure": {"cell": {"a": 5.633, "b": 9.739, "c": 5.622, "beta": 109.63}, "sites": [["Zr", "4i", 0.2413, 0, 0.7581], ["Zr", "8j", 0.2449, 0.1727, 0.2466], ["N", "2a", 0, 0, 0], ["N", "4g", 0, 0.334, 0], ["N", "4h", 0, 0.1644, 0.5]], "relaxed_in": "r²SCAN", "starting_structure": "a calculated one, made by putting other elements into a structure from the Materials Project or the Crystallography Open Database and relaxing it with the learned potential PET-OMat"}, "ground_state": {"method": "r²SCAN", "program": "dft", "energy_above_hull_meV_per_atom": 0, "magnetic_order": "none"}, "notes_on_the_results": {"notes": ["The free electrons' plasma energy is 3.81 eV (4.0 along b, 4.0 at 5° from a and 3.3 nearly perpendicular to the ab plane). The plasmon is given for light polarised in the direction in which the crystal conducts best. That polarisation's ε₁ first rises through zero at 3.88 eV, but with an ε₂ of 3.5 that is too damped to count as a plasmon. With such a loss a zero counts only if its width is under a fifth of its energy, and this one's width is 1.22 eV. The lowest zero that is sharp, or has little loss, is the plasmon at 15.23 eV.", "For light polarised in the direction in which the crystal conducts best, the ε₂ of the transitions between bands is already over 1 at 0.3 eV, the lowest energy that is looked at, so no onset is given. A clear window, in which it stays under 1 just above the plasmon, is looked for only where the plasmon lies under 5 eV.", "At 633 nm, depending on the polarisation, the reflectance runs from 68 to 71%, a contrast of 2 points by the unrounded values.", "Between 0.5 and 5 eV, a small sphere of it in water absorbs with its most prominent peak at 3.65 eV, where its cross-section for each volume is 85 μm² per μm³ and ε is −2.5 + 3.8i for the polarisation that absorbs most. The sphere's plasmon needs ε₁ near −3.5 and a small ε₂.", "From 0.73 eV to 1.38 eV, ε₁ is negative for one polarisation and positive for another, and that is the widest of several such stretches. But to count as hyperbolic it has to be larger in size than ε₂ in both, and no such range is 0.05 eV wide. Within that stretch it comes nearest at 0.92 eV, where ε is −14 + 49i at 26° from a and 12 + 42i at 45° from c."]}, "run_times": {"this_property": ["r²SCAN single point with independent-particle optics (11 atoms, 8×8×8 k-mesh, 76 empty bands): 6.8 min on 16 vCPUs (AMD EPYC)."]}}